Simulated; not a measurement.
{"formula": "HoCu3Fe4O12", "space_group": "Im-3", "property": "Raman spectrum", "method": {"name": "harmonic modes at Γ, from force constants by displacements in r²SCAN+U", "program": "Our DFT code, with our own scripts for the modes and their symmetries", "known_error": "In our tests on 11 magnets with a gap, ten of them with a U, half of 62 measured Raman lines were met within 1.2%, and nine in ten within 3.8%."}, "notes": ["Only a few kinds of bond are examined in naming a mode's motion, so it may also stretch others.", "Scattering by magnons is left out.", "Our tests of these vibrations against measurement had no crystal with a partly filled 4f shell in the core.", "The remaining notes are on the crystal's structure and ground state.", "The measured crystal that matches it was made under high pressure, and may be only metastable at normal pressure.", "Ho is calculated as trivalent, with its 4f electrons held in the core, so their moment and levels are left out. Its PAW file is pslibrary's, regenerated with an added f projector that was set by agreement with VASP.", "r²SCAN binds monovalent Cu in oxides too weakly against divalent Cu and the metal, by about 0.1 eV for each Cu atom in our test against measurement. So it makes Cu₂O unstable against CuO and Cu, though the real one is stable.", "In our tests on oxides, the gap in r²SCAN with a U missed measured ones by 0.5 eV on average, and was about as often too wide as too narrow.", "r²SCAN+U can choose the wrong magnetic order, or give one to a crystal that really has none."], "structure": {"cell": {"a": 7.357}, "sites": [["Ho", "2a", 0, 0, 0], ["Cu", "6b", 0, 0.5, 0.5], ["Fe", "8c", 0.25, 0.25, 0.25], ["O", "24g", 0, 0.1644, 0.3078]], "relaxed_in": "r²SCAN+U (U = 2.5 eV on Fe)", "starting_structure": "a measured one from the Crystallography Open Database"}, "values": {"lines_allowed_by_symmetry": 8, "strongest_line_cm-1": null, "strongest_line_percent_of_area": null, "strongest_line_efficiency_1e-9_per_cm_per_sr": null, "total_efficiency_1e-9_per_cm_per_sr": null, "lines": [{"frequency_cm-1": 222, "symmetry": "Tg", "kinetic_energy_and_motion": "O 100%"}, {"frequency_cm-1": 335, "symmetry": "Eg", "kinetic_energy_and_motion": "O 100%"}, {"frequency_cm-1": 445, "symmetry": "Tg", "kinetic_energy_and_motion": "O 100%; stretches Fe–O"}, {"frequency_cm-1": 457, "symmetry": "Ag", "kinetic_energy_and_motion": "O 100%"}, {"frequency_cm-1": 485, "symmetry": "Tg", "kinetic_energy_and_motion": "O 100%; stretches Cu–O and Fe–O"}, {"frequency_cm-1": 570, "symmetry": "Ag", "kinetic_energy_and_motion": "O 100%; stretches Cu–O"}, {"frequency_cm-1": 597, "symmetry": "Tg", "kinetic_energy_and_motion": "O 100%; stretches Fe–O"}, {"frequency_cm-1": 605, "symmetry": "Eg", "kinetic_energy_and_motion": "O 100%; stretches Cu–O"}], "optical_modes_by_where_symmetry_allows_them": {"Raman": "2Ag + 2Eg + 4Tg", "infrared": "11Tu", "neither Raman nor infrared": "2Au + 2Eu"}}, "ground_state": {"method": "r²SCAN+U", "program": "our DFT code", "energy_above_hull_meV_per_atom": 28, "magnetic_order_without_4f_moments": "antiferromagnetic"}, "notes_on_the_results": {"notes": ["The lines' areas aren't calculated. Our DFT code gives a magnet's only in a GGA, and in PBEsol without a U this one has no gap, or almost none.", "A separate calculation of its harmonic spectrum, by frozen waves, found no imaginary mode at its own wavevectors."]}, "run_times": {"this_property": ["Our DFT code, r²SCAN+U finite-difference Γ-point phonons with their ground state, 2 runs (40 atoms, spin-polarised): 20 min (54 k-points) and 1.9 h (250 k-points) on 16 vCPUs (Intel Xeon).", "Our DFT code, PBEsol single point (40 atoms, 3×3×3 k-mesh, spin-polarised): 35 s on 4 vCPUs (Intel Xeon).", "Together these used 36 vCPU-hours."]}}